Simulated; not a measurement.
{"formula": "Ni2S3", "space_group": "R-3", "property": "orbital make-up of the electronic states", "method": {"name": "r²SCAN, with Löwdin's projections of the states", "program": "our DFT code", "known_error": "In our tests on 61 crystals, our DFT code and VASP agreed within 0.05 eV on a centre and 1 point on a share nine times in ten, but another choice of orbitals often changes a share by 10 to 60% of itself, and typically moves a centre by 0.1 eV, or by 0.3 for an early metal's d and 0.7 for a metal's p."}, "notes": ["Our DFT code projects the states on free atoms' orbitals, made orthogonal by Löwdin's method, and our own script averages over energy, so counts and shares are approximate.", "A shell's centre is the mean energy of the middle 80% of its filled states, over all its element's atoms, and its marks are the means around their 10% and 90% points. Its count includes its share of the bonds, so a formally empty shell has one too.", "Energies are from the Fermi level, and states are counted down to −12 eV, or −17 for S 3p. A shell may have gaps between its marks, so its centre is a mean and needn't be a level. Weight in a distant band can pull a mark far out, and the centre too.", "Densities of states are of both spins, and are converged to about 5%, except beside narrow peaks and in dips. Those at the Fermi level are averaged over about 0.1 eV, so beside a steep edge they take in its tail.", "The rest of the states lies in shells that aren't named, such as most elements' outer s, or in no orbital, as between the atoms. Most metals' empty p shells aren't projected on, so their neighbours' counts and shares take in part of that weight.", "The remaining notes are on the crystal's structure and ground state.", "Without a U, r²SCAN can turn an insulating sulfide or selenide with moments into a metal, as r²SCAN did GaV₄S₈ in our tests, though most such metals had no gap in HSE06 either.", "r²SCAN can give a metal moments that are too large, or that the real one lacks, and can choose the wrong order."], "structure": {"cell": {"a": 5.828, "c": 15.991}, "sites": [["Ni", "3a", 0, 0, 0], ["Ni", "3b", 0, 0, 0.5], ["Ni", "6c", 0, 0, 0.1741], ["S", "18f", 0.0007, 0.3191, 0.091]], "relaxed_in": "r²SCAN", "starting_structure": "a calculated one from the Alexandria database"}, "values": {"filled_shells": {"Ni 3d": {"electrons_per_atom": 8.5, "centre_eV": -2.89, "lower_mark_eV": -5.0, "upper_mark_eV": -1.3}, "S 3p": {"electrons_per_atom": 4.5, "centre_eV": -4.02, "lower_mark_eV": -6.5, "upper_mark_eV": -1.0}}, "states_at_the_fermi_level_per_eV_per_atom": 0.31, "mean_states_per_eV_per_atom_in_ranges_from_the_fermi_level": {"−1.5 to 0 eV": 0.58, "−0.3 to 0 eV": 0.33, "0 to 0.3 eV": 0.39, "0 to 1.5 eV": 0.6}, "shares_at_the_fermi_level_percent": {"S 3p": 55, "Ni 3d": 41, "the rest": 5}, "states_at_the_fermi_level_per_eV_per_atom_of_its_element": {"Ni 3d": 0.32, "S 3p": 0.28}}, "ground_state": {"method": "r²SCAN", "program": "our DFT code", "energy_above_hull_meV_per_atom": 90, "magnetic_order": "ferrimagnetic"}, "notes_on_the_results": {"notes": ["Within 1.5 eV of the Fermi level the density of states, per eV and atom and averaged over about 0.1 eV, is highest (0.99) at −1.35 eV. Within 1.5 eV of the Fermi level it is lowest (0.29) at −0.05 eV."]}, "run_times": {"this_property": ["Our DFT code, r²SCAN single point with density of states (10 atoms, 8×8×8 k-mesh, 14×14×14 k-mesh for the density of states, spin-polarised): 88 s on 16 vCPUs (Intel Xeon)."]}}